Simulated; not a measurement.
{"formula": "YPd2Al", "space_group": "R-3m", "property": "plasma frequency and Fermi velocity", "method": {"name": "r²SCAN", "program": "The DFT code and BoltzTraP2 26.3.1", "known_error": "In our tests on 28 metals, its plasma frequencies missed the measured ones by 13% in the median and were mostly too high, most of all in the magnets Fe and FeSn, at 1.7 and 2.6 times the measured."}, "notes": ["BoltzTraP2 interpolated the bands from 786 irreducible k-points. The sums over the Fermi surface are at 300 K, without spin–orbit coupling. The plasma frequency is Drude's, unscreened. All electrons are taken to have one mean free path λ, which isn't calculated. Correlations that make electrons heavier are left out."], "caution": "The crystal's structure or ground state is in some doubt; see the notes after the results.", "values": {"plasma_frequency_eV": 6.14, "rms_fermi_velocity_1e5_m_per_s": 7.39, "resistivity_times_mean_free_path_1e-16_ohm_m2": 10.3, "lowest_plasma_frequency_eV": 4.43, "highest_plasma_frequency_eV": 6.84, "resistivity_times_mean_free_path_along_best_axis_1e-16_ohm_m2": 8.57, "resistivity_times_mean_free_path_along_worst_axis_1e-16_ohm_m2": 17.6}, "structure": {"cell": {"a": 4.38, "c": 13.603}, "sites": [["Y", "3a", 0, 0, 0], ["Pd", "6c", 0, 0, 0.2139], ["Al", "3b", 0, 0, 0.5]], "relaxed_in": "r²SCAN", "starting_structure": "a calculated one from the Alexandria database"}, "ground_state": {"method": "r²SCAN", "program": "dft", "energy_above_hull_meV_per_atom": 43, "magnetic_order": "none"}, "notes_on_the_results": {"notes": ["The plasma frequency is 6.84 eV in the ab plane and 4.43 along c, with a root mean square of 6.14. On their own k-mesh, these sums have 0.50 states per eV and atom at the Fermi level.", "The resistivity times λ is 8.57 × 10⁻¹⁶ Ω m² in the ab plane and 17.6 along c, with a harmonic mean of 10.3.", "The remaining notes are on the crystal's structure and ground state.", "The crystal lies 43 meV per atom above another structure of this formula, one from the Materials Project in space group P6_3/mmc."]}, "run_times": {"this_property": ["r²SCAN single point with band energies, 4 runs (4 atoms, 675 k-points): from 8 s (bands at 146 k-points) to 14 s (bands at 320 k-points) on 4 vCPUs (Intel Xeon), summing to 41 s.", "r²SCAN single point with band energies (4 atoms, 675 k-points, bands at 786 k-points): 11 s on 16 vCPUs (Intel Xeon).", "BoltzTraP2, band interpolation and Boltzmann transport, 3 runs (4 atoms, 4 bands): from 10 s (280 irreducible k-points) to 12 s (786 irreducible k-points) on 4 vCPUs (AMD EPYC), summing to 33 s.", "Together these used 7.9 vCPU-minutes."]}}